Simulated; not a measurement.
{"fragment": "CCN", "formula": "C2N", "face": "Rh(211)", "about": "Part of a survey of atoms and small clusters of C, B, Si and P, some with N or O, which a precursor or co-reactant might leave in the thermal atomic layer deposition of Rh on itself. The slab was cut from the crystal at rev-vdW-DF2's lattice (a = 3.811 Å), and is 8.4 Å thick, with its lowest 50% of atoms held. It has (111) terraces three atoms wide, between (100) steps. In rev-vdW-DF2's tests of this slab with Cl, CO and an adatom, a finer k-mesh than the energies' moved an energy of adsorption by up to 0.02 eV (1.3%), a wider cell (where the site was the same) by 0.006 eV (0.4%), and more held layers by 0.03 eV (1.7%), where the percentages are of those energies' mean size. The clean slab has no moment in rev-vdW-DF2, but r²SCAN+rVV10 has a magnetic state that is 2 meV an atom lower, which isn't used.", "method": "Plane-wave PAW DFT. rev-vdW-DF2 made the structures and vibrations, from starts that learned potentials proposed, and r²SCAN+rVV10, optB88-vdW and RPBE are single points on those structures. optB88-vdW is close kin to rev-vdW-DF2, so their agreement shows little, and RPBE has no dispersion, so it binds large fragments too weakly. A star marks what is adsorbed. Each fragment is alone in its cell on a clean face, where a film that grows is crowded and rough. Energies are electronic, with no zero-point energy unless they say so. The slab is Rh72, with its lowest 36 atoms held, in a cell of 1.07 nm² by 22.5 Å, with a dipole correction. Its k-mesh is 2×2 shifted for structures and 3×3 for energies, which are extrapolated from a Gaussian smearing of 0.2 eV. Each energy had a search for lower electronic states. rev-vdW-DF2's also tested for a magnet, and the other methods have spin only where it found one. Free molecules and solids were relaxed in rev-vdW-DF2 too, in cells and meshes of their own, and each method has one cutoff for them and the slab. Atoms count as bonded within 1.22 times the sum of their covalent radii plus 0.1 Å, and hollows of different stacking aren't told apart. Wavenumbers are with the slab held still, so by the reduced mass the stretch of a bond to one of its atoms is too low, by up to about half where that atom is much the lighter.", "search": "The learned potential PET-MAD relaxed 112 starts, which were made by docking it at random sites. It then tried 64 changes to the lowest. Another learned potential relaxed 144 more starts. DFT relaxed 5 of the proposed structures.", "known_errors": ["Against 9 binding energies of H, O and small molecules on Ru, Rh and Ir, derived from measurements, the mean absolute error was 0.33 eV (29% of the mean size) in rev-vdW-DF2, 0.49 (43%) in r²SCAN+rVV10, 0.33 (29%) in optB88-vdW and 0.29 (25%) in RPBE. In rev-vdW-DF2, all of them were too strong. RPBE's error is mostly that of NH₃ and two alkanes, which it binds too weakly or not at all. In rev-vdW-DF2, 7 differences between them of over 0.2 eV (0.61 on average) were 25% off, and 100% had the right sign. So rev-vdW-DF2 missed our pass mark (0.2 eV and 25%, with differences under 50% off and 85% right in sign). Trends between faces are barely tested. No measured case had a halogen, a precursor or a large ligand, or was on Mo or a compound.", "No measured case had B, Si, P, a bare cluster or a C–C scission, and the error in an energy of formation grows with each atom.", "A random 75 early fragments were searched again, about three times as hard and from another seed. In rev-vdW-DF2 that found a state over 0.1 eV lower (3% of a mean formation energy) in 6 of them, by at most 0.8 eV. The larger ones among them had had about 50 to 65 starts on PET-MAD, where later ones have 112."], "formation_energy_eV": {"reaction": "2 CH4(g) + NH3(g) → CCN* + 5.5 H2(g)", "rev-vdW-DF2": 3.23, "r²SCAN+rVV10": 3.5, "optB88-vdW": 3.27, "RPBE": 4.26, "range": "1.03 eV, 29% of their mean size (0.27 eV without RPBE)", "signs": "agree"}, "in_rev-vdW-DF2": {"bonded": "C to 3 Rh; C to 2 Rh; N to 2 Rh", "bonds_to_the_slab_Å": {"C1–Rh(s)": [1.99, 2.02, 2.09], "C2–Rh(s)": [2.24, 2.31], "N3–Rh(s)": [2.07, 2.1]}, "own_bonds_Å": {"C1–C2": 1.38, "C2–N3": 1.26}, "bader_charge_e": -0.81, "bader_charges_e": {"C1": -0.25, "C2": 0.48, "N3": -1.04}, "work_function_eV": {"clean": 5.15, "with_it": 5.28}, "d_band_centre_of_the_bonded_atoms_when_clean_eV": -1.76, "largest_move_of_a_slab_atom_Å": 0.17, "wavenumbers_cm-1": "198 235 268 316 400 454 480 1004 1592", "poses_and_their_eV_above_it_on_the_structures_mesh": [["C to 3 Rh; C to 1 Rh; N to 1 Rh", 0.0], ["C to 3 Rh; C to 2 Rh; N to 2 Rh", 0.0], ["C to 3 Rh; C to 2 Rh; N to 2 Rh", 0.05], ["C to 4 Rh; C to 1 Rh; N to 1 Rh", 0.19], ["C to 4 Rh; C to 2 Rh; N to 2 Rh", 0.3]], "structure_Å": "C1 0.00 0.00 0.33; C2 -1.16 -0.65 0.72; N3 -2.29 -0.95 1.18; Rh(s) -0.62 -0.92 -1.44; Rh(s) 1.82 -0.08 -0.55; Rh(s) -0.28 1.72 -0.64; Rh(s) -1.99 -2.71 0.09; Rh(s) -4.05 -0.85 0.10"}, "run_times": ["a search for a fragment's poses with the learned potential PET-MAD (75 atoms): 308 s on 16 vCPUs (Intel Xeon).", "relaxations with a learned potential, and not DFT (75 atoms): 21 s on one shared H100.", "rev-vdW-DF2 relaxation of a slab, 6 runs (72 to 75 atoms): 34 to 106 s each on 16 vCPUs (AMD EPYC, Intel Xeon).", "rev-vdW-DF2 single point on a slab, with a search for lower electronic states, 4 runs (72 to 75 atoms): 15 to 401 s each on 16 vCPUs (AMD EPYC).", "r²SCAN+rVV10 single point on a slab, with a search for lower electronic states, 2 runs (72 to 75 atoms): 139 to 627 s each on 16 vCPUs (AMD EPYC, Intel Xeon).", "optB88-vdW single point on a slab, with a search for lower electronic states, 2 runs (72 to 75 atoms): 33 to 189 s each on 16 vCPUs (AMD EPYC, Intel Xeon).", "RPBE single point on a slab, with a search for lower electronic states, 2 runs (72 to 75 atoms): 38 to 55 s each on 16 vCPUs (AMD EPYC).", "rev-vdW-DF2 force constants of an adsorbate by finite differences in the DFT code (75 atoms): 268 s on 16 vCPUs (AMD EPYC)."]}